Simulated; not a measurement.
{"formula": "V2CrRu3", "space_group": "Cmmm", "property": "Mössbauer parameters", "of": {"nucleus": "99Ru"}, "method": {"name": "r²SCAN", "program": "dft", "known_error": "In our tests its isomer shifts missed 11 measured ones by 0.06 mm/s on average, of a range of 1.9."}, "notes": ["The parameters are for atoms at rest. Velocities are for the γ ray of 89.4 keV. The coupling is eQVzz, for the excited level's tabulated quadrupole moment Q of +231 mb (Stone, IAEA, INDC(NDS)-0833, 2021). A site's number counts its element's sites in the structure's order.", "The hyperfine field rests on the calculated magnetic order, leaves out its orbital and dipolar parts, which can be as large, and isn't given as a value. In our tests on two oxides, with parallel spins, it was 0.9 and 2.9 times the measured one.", "The isomer shift is against Ru metal, from the density at the nucleus by a straight line that is fitted to the measured shifts of 11 sites. Four of those are complex ions, which we calculated in salts of our own choice. We haven't compared this nucleus's calculated couplings with measured ones.", "The gradients are those of the magnetic state, whose order, uneven filling of the orbitals or slight distortion can give a site a gradient or an asymmetry that the structure's symmetry forbids.", "Where the asymmetry is near 1, the signs and Vzz's axis say little.", "The remaining notes are on the crystal's structure and ground state.", "r²SCAN puts the magnetic metals Cr, Fe and Co too low in energy beside many of their compounds, so one that has been made can seem unstable, most of all where that element is among its competing phases.", "r²SCAN can give a metal moments that are too large, or that the real one lacks, and can choose the wrong order."], "structure": {"cell": {"a": 4.249, "b": 12.624, "c": 3.003}, "sites": [["V", "4i", 0, 0.3379, 0], ["Cr", "2a", 0, 0, 0], ["Ru", "2c", 0.5, 0, 0.5], ["Ru", "4j", 0, 0.1721, 0.5]], "relaxed_in": "r²SCAN", "starting_structure": "a calculated one from the Alexandria database"}, "values": {"sites": {"Ru1": {"isomer_shift_mm_per_s": 0.05, "quadrupole_coupling_mm_per_s": -0.18, "Vzz_1e21_V_per_m2": -2.31, "asymmetry": 0.93, "Vzz_axis": "along a", "contact_hyperfine_field_T": null}, "Ru2": {"isomer_shift_mm_per_s": 0.04, "quadrupole_coupling_mm_per_s": 0.11, "Vzz_1e21_V_per_m2": 1.37, "asymmetry": 0.27, "Vzz_axis": "along c", "contact_hyperfine_field_T": null}}, "mean_isomer_shift_mm_per_s": 0.04}, "ground_state": {"method": "r²SCAN", "program": "dft", "energy_above_hull_meV_per_atom": 48, "magnetic_order": "ferromagnetic"}, "notes_on_the_results": {"notes": ["At Ru1 the calculation gives a contact hyperfine field of −13.6 T, counted as positive along the crystal's net spin moment.", "At Ru2 the calculation gives a contact hyperfine field of −11.2 T, counted as positive along the crystal's net spin moment.", "By Löwdin's projections, Ru1's d orbitals hold 7.39 electrons, and dxy + dx²−y² − (dxz + dyz)/2 − dz² is −0.07, with z along the axis of Vzz; Ru2's d orbitals hold 7.35 electrons, and dxy + dx²−y² − (dxz + dyz)/2 − dz² is +0.01, with z along the axis of Vzz. These counts move charge from anions to cations, so they compare only between sites with like neighbours, and to about 0.03 electron. A positive imbalance makes Vzz more positive, but uneven p orbitals, which aren't counted, often outweigh it."]}, "run_times": {"this_property": ["r²SCAN single point with electric field gradients, 2 runs (6 atoms, spin-polarised): 31 s (2,304 k-points) and 56 s (5,100 k-points) on 16 vCPUs (AMD EPYC).", "r²SCAN single point (6 atoms, 1,080 k-points, spin-polarised): 53 s on 4 vCPUs (AMD EPYC).", "Together these used 27 vCPU-minutes."]}}